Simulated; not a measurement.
{"formula": "MgAg5Ga2", "space_group": "I4/mmm", "property": "relaxed structure and formation energy", "method": {"name": "r²SCAN", "program": "dft", "known_error": "On alloys and other crystals with few anions or none in our tests, it missed measured formation enthalpies by 0.05 eV per atom and volumes by 1.5% on average. Its competing phases and elements may have used any of our builds. Put on one zero, their energies agreed within 0.13 meV per atom in nine of ten, but about one magnetic run in fifty ended in another state."}, "notes": ["The hull is built from a list of measured and predicted phases of these elements, in the same method. Most of those were relaxed by a learned potential and then loosely by DFT, which in a few left the potential's cell as it was.", "In our tests the cohesive energies of 22 transition metals missed by 0.4 eV per atom on average, and a compound carries its elements' errors in proportion.", "The states at the Fermi level are averaged over about 0.1 eV.", "A label such as Ag1 counts that element's sites, in the structure's order.", "The formation energy is relative to hcp Mg, fcc Ag and α-Ga.", "Our list of phases has no other structure of this formula, so none was compared."], "caution": "Some of these results are doubtful; see the notes after them.", "structure": {"cell": {"a": 5.955, "c": 7.715}, "sites": [["Mg", "2a", 0, 0, 0], ["Ag", "2b", 0, 0, 0.5], ["Ag", "8f", 0.25, 0.25, 0.25], ["Ga", "4c", 0, 0.5, 0]], "relaxed_in": "r²SCAN", "before_relaxation": {"source": "a calculated one from the Alexandria database", "space_group": "I4/mmm", "cell": {"a": 6.684, "c": 6.328}, "sites": [["Mg", "2a", 0, 0, 0], ["Ag", "2b", 0, 0, 0.5], ["Ag", "8f", 0.25, 0.25, 0.25], ["Ga", "4c", 0, 0.5, 0]]}}, "values": {"formation_energy_eV_per_atom": -0.031, "energy_above_hull_meV_per_atom": 39, "cohesive_energy_eV_per_atom": 2.75, "band_gap_eV": 0.0, "states_at_fermi_level_per_eV_per_atom": 0.3, "unenhanced_sommerfeld_coefficient_mJ_per_K2_per_mol_of_atoms": 0.7, "density_g_per_cm3": 8.53, "volume_Å3_per_atom": 17.1, "magnetic_order": "none", "dimensions_of_bonding": 3, "is_polar": false, "nearest_neighbours_Å": {"Ag–Ag": 2.86, "Ag–Ga": 2.86, "Mg–Ag": 2.86}, "neighbours": {"Mg": "8 Ag at 2.86 Å and 4 Ga at 2.98 Å [cuboctahedron]", "Ag1": "8 Ag at 2.86 Å and 4 Ga at 2.98 Å [cuboctahedron]", "Ag2": "2 Mg at 2.86 Å, 6 Ag (2 at 2.86 and 4 at 2.98 Å) and 4 Ga at 2.86 Å [cuboctahedron]", "Ga": "10 Ag (8 at 2.86 and 2 at 2.98 Å) and 2 Mg at 2.98 Å [cuboctahedron]"}, "shortest_distances_of_other_pairs_Å": {"Ga–Ga": 3.86}, "lowest_mixture_of_other_formulas": [{"formula": "Ag7Ga2", "space_group": "P-62m", "share_of_atoms": 0.478, "formation_energy_eV_per_atom": -0.014, "structure_is_by_analogy": true}, {"formula": "Mg2Ag6Ga", "space_group": "P4_2/mnm", "share_of_atoms": 0.38, "formation_energy_eV_per_atom": -0.114, "structure_is_from": "Alexandria"}, {"formula": "Mg2Ga5", "space_group": "I4/mmm", "share_of_atoms": 0.142, "formation_energy_eV_per_atom": -0.137, "structure_is_from": "the Materials Project"}], "energy_above_that_mixture_meV_per_atom": 39}, "notes_on_the_results": {"notes": ["DFT reaches this structure both by itself and after a learned potential has taken the relaxation's first steps. No distortion of lower symmetry was looked for, except any that an order of spins or orbitals brings, so the crystal may be unstable against one.", "The crystal's relaxation moved far from the starting structure.", "No lower state came from starting with parallel spins."]}, "run_times": {"relaxation_and_ground_state": ["The learned potential PET-MAD, first guess at the structure, which DFT may not use (8 atoms): 14 s on 4 vCPUs (Intel Xeon).", "r²SCAN single point, 6 runs (8 atoms): from 8 s (75 k-points, spin-polarised) to 16 s (9×9×9 k-mesh) on 4 vCPUs (AMD EPYC), summing to 64 s.", "r²SCAN relaxation, 4 runs (8 atoms): from 11 s (5×5×5 k-mesh, 4 steps) to 29 s (256 k-points, 13 steps) on 4 vCPUs (AMD EPYC), summing to 91 s.", "r²SCAN relaxation (8 atoms, 9×9×9 k-mesh, 9 steps): 21 s on 16 vCPUs (AMD EPYC).", "r²SCAN single point with band energies (8 atoms, 7×7×7 k-mesh, bands at 150 k-points): 21 s on 4 vCPUs (AMD EPYC).", "Together these used 18 vCPU-minutes."]}}